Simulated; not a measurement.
{"formula": "Cu2HgSnSeS3", "space_group": "Cm", "property": "Seebeck coefficient against doping and temperature", "of": {"carriers": "holes"}, "method": {"name": "Boltzmann equation at a constant relaxation time, on HSE06's bands with spin–orbit coupling, as our own script fitted them to its levels and r²SCAN's", "program": "The DFT code and BoltzTraP2 26.3.1", "known_error": "In our tests on five undoped semimetals at 300 K, it had the wrong sign in two, and missed the measured coefficients by 8 to 79 μV/K, while it gave another, Fe₂VAl, a false gap of about 1 eV. In later tests with the DFT code on ScAs and WSi₂, whose bands overlap by over 1 eV, it had the right signs, and missed their small coefficients by up to 7 μV/K. In our tests on 16 doped crystals with gaps under 1 eV in r²SCAN, it missed 66 measured coefficients by 20 μV/K in the median, and nine in ten by under 70."}, "notes": ["BoltzTraP2 interpolated the bands from 530 k-points that symmetry leaves distinct, and misses further points near the edges by about 2 meV.", "Each mass is that of one parabolic band with as many holes and the same conductivity or Seebeck coefficient. Those are of the holes alone, and count the undoped crystal's own among them.", "The values without an axis are for grains of all orientations side by side. In so low a symmetry the axes are the conductivity's principal ones, which are found anew at each doping and temperature.", "While one sign of carrier conducts, the coefficient depends on how the relaxation time changes with energy, and not on its length. The second set of values has scattering in proportion to the density of states, which in doped crystals missed measurements by more, nearly always falling short, and sometimes had the wrong sign.", "Doping only moves the Fermi level in the static crystal's bands, which is crude at 10²¹ per cm³. Phonon drag and polarons are left out, and whether the crystal can be so doped or so heated isn't calculated.", "The remaining notes are on the crystal's structure and ground state.", "r²SCAN puts Cu's and Ag's filled d levels too high, so such a compound's gap is typically 0.6 to 1.1 eV too narrow, and can close."], "caution": "Some of these results are doubtful; see the notes after them.", "values": {"net_doping_per_cm3": [1e+18, 1e+19, 1e+20, 1e+21], "seebeck_coefficient_microvolt_per_K": {"300 K": [525, 332, 168, 60], "600 K": [636, 455, 266, 110], "900 K": [11, 488, 324, 149]}, "seebeck_coefficient_with_scattering_by_density_of_states_microvolt_per_K": {"300 K": [418, 229, 88, 37], "600 K": [82, 351, 181, 65], "900 K": [-364, -148, 228, 90]}, "seebeck_coefficient_by_axis_microvolt_per_K": {"best conducting": {"300 K": [517, 325, 163, 60], "600 K": [634, 450, 263, 110], "900 K": [-11, 491, 322, 149]}, "second": {"300 K": [516, 323, 160, 57], "600 K": [626, 446, 258, 105], "900 K": [56, 479, 316, 144]}, "third": {"300 K": [555, 360, 186, 64], "600 K": [650, 473, 281, 115], "900 K": [-15, 497, 335, 154]}}, "conductivity_over_relaxation_time_1e18_per_ohm_m_s": {"300 K": [0.041, 0.4, 3.7, 33], "600 K": [0.036, 0.35, 3.5, 32], "900 K": [0.11, 0.34, 3.2, 30]}, "conductivity_over_relaxation_time_by_axis_1e18_per_ohm_m_s": {"best conducting": {"300 K": [0.05, 0.49, 4.3, 36], "600 K": [0.041, 0.41, 4.0, 36], "900 K": [0.11, 0.38, 3.7, 34]}, "second": {"300 K": [0.047, 0.46, 4.0, 33], "600 K": [0.038, 0.37, 3.6, 31], "900 K": [0.11, 0.34, 3.3, 29]}, "third": {"300 K": [0.026, 0.27, 2.7, 29], "600 K": [0.028, 0.28, 2.8, 29], "900 K": [0.1, 0.29, 2.8, 27]}}, "undoped_seebeck_coefficient_microvolt_per_K": {"600 K": -355, "900 K": -225}, "undoped_seebeck_coefficient_with_scattering_by_density_of_states_microvolt_per_K": {"600 K": -492, "900 K": -316}, "undoped_seebeck_coefficient_by_axis_microvolt_per_K": {"best conducting": {"600 K": -365, "900 K": -236}, "second": {"600 K": -321, "900 K": -200}, "third": {"600 K": -380, "900 K": -237}}, "undoped_conductivity_over_relaxation_time_1e18_per_ohm_m_s": {"600 K": 0.011, "900 K": 0.15}, "undoped_conductivity_over_relaxation_time_by_axis_1e18_per_ohm_m_s": {"best conducting": {"600 K": 0.012, "900 K": 0.16}, "second": {"600 K": 0.011, "900 K": 0.15}, "third": {"600 K": 0.01, "900 K": 0.14}}, "undoped_carriers_of_each_sign_per_cm3": {"600 K": 4.3e+16, "900 K": 6.8e+17}, "fermi_level_below_the_valence_band_top_eV": {"300 K": [-0.08, -0.02, 0.06, 0.21], "600 K": [-0.24, -0.12, 0.01, 0.2], "900 K": [-0.4, -0.25, -0.06, 0.17]}, "conductivity_mass_in_electron_masses": {"300 K": [0.69, 0.7, 0.76, 0.86], "600 K": [0.79, 0.8, 0.82, 0.89], "900 K": [0.86, 0.86, 0.87, 0.94]}, "seebeck_mass_in_electron_masses": {"300 K": [1.3, 1.3, 1.6, 2.0], "600 K": [1.7, 1.7, 1.8, 2.0], "900 K": [1.9, 1.9, 1.9, 2.0]}, "highest_power_factor_over_relaxation_time_1e10_W_per_m_K2_s": {"300 K": 13, "600 K": 39, "900 K": 67}, "doping_at_that_power_factor_per_cm3": {"300 K": 5e+20, "600 K": 8e+20, "900 K": 1e+21}, "seebeck_coefficient_at_that_power_factor_microvolt_per_K": {"300 K": 90, "600 K": 126, "900 K": 149}, "with_a_coefficient_of_at_least_100_microvolt_per_K": {"highest_power_factor_over_relaxation_time_1e10_W_per_m_K2_s": {"300 K": 13}, "doping_at_that_power_factor_per_cm3": {"300 K": 4e+20}, "seebeck_coefficient_at_that_power_factor_microvolt_per_K": {"300 K": 100}}, "gap_of_these_bands_eV": 0.62}, "structure": {"cell": {"a": 7.993, "b": 7.996, "c": 6.811, "beta": 125.59}, "sites": [["Cu", "4b", 0, 0.2354, 0], ["Hg", "2a", 0.4927, 0, 0.4815], ["Sn", "2a", 0.9855, 0, 0.4834], ["Se", "2a", 0.3779, 0, 0.7762], ["S", "2a", 0.8892, 0, 0.7654], ["S", "4b", 0.351, 0.2607, 0.2053]], "relaxed_in": "r²SCAN", "starting_structure": "a calculated one from the Open Quantum Materials Database"}, "ground_state": {"method": "r²SCAN", "program": "dft", "energy_above_hull_meV_per_atom": 26, "magnetic_order": "none"}, "notes_on_the_results": {"notes": ["The bands are r²SCAN's, corrected by a fit to HSE06's own levels at 52 k-points. Near the edges the fit misses a point that is left out of it by about 10 meV, on average.", "The bands have a gap of 0.62 eV, against a gap of 0.03 eV in r²SCAN with spin–orbit coupling. HSE06 was made self-consistent on a thin k-mesh, which can widen a narrow gap by about 0.05 eV.", "Within 0.3 eV of their top, the valence bands have maxima at a point near k = (0.01, 0.04, −0.01) (one valley) and at Γ (one valley, 0.07 eV lower). Here k is in the reciprocal axes of the conventional cell. Valleys with a barrier of under 15 meV between them count as one.", "If the real crystal has a gap, even HSE06 may leave it too narrow or closed, since the structure was relaxed without one, which can move the bonds that set it.", "The undoped crystal's own electrons and holes change the coefficient by 10 μV/K or more up to 10¹⁸ per cm³ at 600 K and up to 10¹⁹ at 900 K, and the second set's often at heavier doping and lower temperature too. Those values hang on the gap, and on giving electrons and holes the same relaxation time.", "The undoped values hang on the gap, and the coefficient above all on the assumption that electrons and holes have the same relaxation time. At 600 K they hold only for a perfect crystal, since a real one's defects can outnumber so few carriers. At 300 K the gap is too wide for the sums to give them.", "The highest power factor is sought among the dopings of 10¹⁷ to 10²¹ per cm³ that give the coefficient the carriers' own sign, and leave the Fermi level within 0.5 eV of the gap. At 900 K it is still rising at one of those limits. At 300 K its coefficient is under 100 μV/K in size, so the carriers' own conduction of heat would leave a poor thermoelectric."]}, "run_times": {"this_property": ["r²SCAN+SOC single point with band energies, 8 runs (8 atoms, 288 k-points): from 44 s (bands at 25 k-points) to 72 s (bands at 130 k-points) on 16 vCPUs (AMD EPYC), summing to 7.5 min.", "Gaussian-process model of a hybrid's correction to the bands, 4 runs: 2 to 3 s each on 4 vCPUs (AMD EPYC), summing to 11 s.", "HSE06+SOC single point with band energies, 3 runs (8 atoms, 3×3×3 k-mesh, light settings): from 2.2 min (bands at 12 k-points) to 4.0 min (bands at 18 k-points) on 16 vCPUs (AMD EPYC), summing to 8.4 min.", "BoltzTraP2, band interpolation and Boltzmann transport (8 atoms, 10 bands, 530 irreducible k-points): 28 s on 4 vCPUs (AMD EPYC).", "BoltzTraP2, band interpolation and search for valleys (8 atoms, 10 bands, 530 irreducible k-points): 26 s on 4 vCPUs (AMD EPYC).", "Together these used 4.3 vCPU-hours."]}}